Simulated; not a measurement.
{"formula": "Mg3Ni2Si", "space_group": "Fd-3m", "property": "optical response and colour of a metal", "method": {"name": "r²SCAN", "program": "dft", "known_error": "In our tests on 21 metals, its reflectance near 633 nm missed the measured one by 4 percentage points in the median, but by 19 to 28 in copper, TiN and AuAl₂, and in an earlier test by 38 in VN."}, "notes": ["The spectrum is that of independent particles, without local fields or spin–orbit coupling. The free electrons' damping isn't calculated, but taken as 0.1 eV. The transitions between bands are smeared by 0.1 eV, and their lifetimes, which would smooth peaks and dips, are left out.", "A reflectance is a flat surface's at normal incidence, and the colour is that of its mirror reflection in daylight. They and ε are means over polarisations. The film is free-standing and has that mean ε, and the sunlight is AM1.5G. The sphere is far smaller than the wavelength, and a value for a range is a mean over photon energy. The dip is the lowest clear local minimum from 390 to 750 nm, and its place is only rough.", "The lowest plasmon is taken as the first energy at which ε₁ rises through zero with an ε₂ under 2, or under 5 if that zero is sharp. The strongest peak of energy loss can lie far higher. Over 8 eV ε₁ often grazes zero, so the plasmon can be many eV wide, and another zero could have counted. Its energy hasn't been tested against measurement."], "values": {"unscreened_plasma_energy_of_free_electrons_eV": 4.35, "lowest_plasmon_eV": 15.81, "interband_onset_eV": null, "reflectance_percent": {"450 nm": 58, "550 nm": 61, "633 nm": 66, "650 nm": 65}, "permittivity_at_633_nm": {"ε1": -10, "ε2": 28}, "dip_in_reflectance": {"wavelength_nm": 460, "reflectance_percent": 57}, "interband_ε2": {"0.5 eV": 17, "0.75 eV": 35, "1 eV": 37, "1.25 eV": 34, "1.5 eV": 34, "2 eV": 25, "3 eV": 14, "5 eV": 5.8}, "plasmonic_quality_−ε1/ε2_at_633_nm": 0.36, "colour_CIELAB": {"L*": 83, "a*": 1, "b*": 3, "C*": 3}, "sunlight_absorbed_by_an_opaque_piece_percent": 37, "daylight_through_a_10_nm_film_percent": 20, "absorption_of_a_small_sphere_in_water_um2_per_um3": {"400 to 700 nm": 14, "700 to 1350 nm": 4.1}, "mean_interband_ε2_from_800_to_2500_nm": 32}, "structure": {"origin_choice": 2, "cell": {"a": 11.233}, "sites": [["Mg", "48f", 0.4281, 0.125, 0.125], ["Ni", "32e", 0.2054, 0.2054, 0.2054], ["Si", "16c", 0, 0, 0]], "relaxed_in": "r²SCAN", "starting_structure": "a guess, made by putting other elements into another crystal's structure, and relaxing or resizing it with learned potentials"}, "ground_state": {"method": "r²SCAN", "program": "dft", "energy_above_hull_meV_per_atom": 0, "magnetic_order": "none"}, "notes_on_the_results": {"notes": ["The mean ε₁ first rises through zero at 0.69 eV, but with an ε₂ of 32 that is too damped to count as a plasmon. The lowest zero that is sharp, or has little loss, is the plasmon at 15.81 eV.", "Up to 8 eV, the mean ε₂ of the transitions between bands has a local peak of 45 at 0.9 eV. It is already over 1 at 0.3 eV, the lowest energy that is looked at, so no onset is given. A clear window, in which it stays under 1 just above the plasmon, is looked for only where the plasmon lies under 5 eV.", "The absorption of a small sphere of it in water has no strong, clear peak between 0.5 and 5 eV, but rises to 91 μm² per μm³ by 5 eV. The sphere's plasmon needs ε₁ near −3.5 and a small ε₂."]}, "run_times": {"this_property": ["r²SCAN single point with independent-particle optics (24 atoms, 6×6×6 k-mesh, 290 bands, k·p interpolation between the k-points): 4.5 min on 4 vCPUs (Intel Xeon)."]}}